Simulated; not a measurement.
{"formula": "HfMn2Pt8", "space_group": "C2/m", "property": "relaxed structure and formation energy", "method": {"name": "r²SCAN", "program": "our DFT code", "known_error": "On magnetic metals in our tests, it missed measured formation enthalpies by 0.08 eV per atom and volumes by 2% on average. Its competing phases and elements may have used any of our builds. Put on one zero, their energies agreed within 0.13 meV per atom in nine of ten, but about one magnetic run in fifty ended in another state."}, "notes": ["A learned potential took the relaxation's first steps, and DFT finished it. No distortion of lower symmetry was looked for, except any that an order of spins or orbitals brings, so the crystal may be unstable against one.", "The values with spin–orbit coupling rest on a further run, with no atom moved and the spins started along c. All the others leave it out. In our tests on six compounds, our DFT code and VASP differed by 0.01 eV per atom on average in the coupling's effect on the formation energy.", "The hull is built from a list of measured and predicted phases of these elements, in the same method. Most of those were relaxed by a learned potential and then loosely by DFT, which in a few left the potential's cell as it was.", "In our tests the cohesive energies of 22 transition metals missed by 0.4 eV per atom on average, and a compound carries its elements' errors in proportion.", "The states at the Fermi level are averaged over about 0.1 eV.", "A label such as Pt1 counts that element's sites, in the structure's order.", "The formation energy is relative to hcp Hf, antiferromagnetic δ-Mn (lower in r²SCAN than its usual form) and fcc Pt.", "Our list of phases has no other structure of this formula, so none was compared.", "r²SCAN can give a metal moments that are too large, or that the real one lacks, and can choose the wrong order."], "values": {"formation_energy_eV_per_atom": -0.681, "energy_above_hull_meV_per_atom": 96, "cohesive_energy_eV_per_atom": 5.98, "band_gap_eV": 0.0, "states_at_fermi_level_per_eV_per_atom": 0.62, "unenhanced_sommerfeld_coefficient_mJ_per_K2_per_mol_of_atoms": 1.45, "density_g_per_cm3": 18.02, "volume_Å3_per_atom": 15.49, "magnetic_order": "antiferromagnetic", "kind_of_order_is_decided_in_this_method": true, "net_moment_μB_per_formula_unit": 0.0, "formation_energy_with_spin_orbit_eV_per_atom": -0.658, "band_gap_with_spin_orbit_eV": 0.0, "states_at_fermi_level_with_spin_orbit_per_eV_per_atom": 0.61, "dimensions_of_bonding": 3, "is_polar": false, "nearest_neighbours_Å": {"Mn–Pt": 2.7, "Hf–Pt": 2.78}, "neighbours": {"Hf": "12 Pt (4 at 2.78, 4 at 2.81 and 4 at 2.86 Å) [cuboctahedron]", "Mn": "10 Pt at 2.70 to 2.82 Å and 2 Mn at 2.89 Å [cuboctahedron]", "Pt1": "3 Mn (2 at 2.74 and 1 at 2.78 Å), 8 Pt at 2.77 to 2.93 Å and 1 Hf at 2.78 Å [cuboctahedron]", "Pt2": "3 Mn (1 at 2.70 and 2 at 2.82 Å), 8 Pt at 2.74 to 2.85 Å and 1 Hf at 2.78 Å [cuboctahedron]", "Pt3": "3 Mn (1 at 2.76 and 2 at 2.77 Å), 7 Pt at 2.77 to 2.85 Å and 2 Hf at 2.81 Å [cuboctahedron]", "Pt4": "1 Mn at 2.70 Å, 9 Pt at 2.74 to 2.85 Å and 2 Hf at 2.86 Å [cuboctahedron]"}, "shortest_distances_of_other_pairs_Å": {"Hf–Mn": 3.91, "Hf–Hf": 3.98}, "lowest_mixture_of_other_formulas": [{"formula": "HfMnPt6", "space_group": "P4/mmm", "share_of_atoms": 0.667, "formation_energy_eV_per_atom": -0.844, "structure_is_from": "Alexandria"}, {"formula": "Mn3Pt5", "space_group": "Cmmm", "share_of_atoms": 0.182, "formation_energy_eV_per_atom": -0.642, "structure_is_by_analogy": true}, {"formula": "HfMn4Pt15", "space_group": "P4/mmm", "share_of_atoms": 0.151, "formation_energy_eV_per_atom": -0.643, "structure_is_by_analogy": true}], "energy_above_that_mixture_meV_per_atom": 96}, "structure": {"cell": {"a": 14.196, "b": 3.979, "c": 6.294, "beta": 106.6}, "sites": [["Hf", "2a", 0, 0, 0], ["Mn", "4i", 0.2752, 0, 0.3585], ["Pt", "4i", 0.0954, 0, 0.4529], ["Pt", "4i", 0.1829, 0, 0.9198], ["Pt", "4i", 0.3615, 0, 0.811], ["Pt", "4i", 0.4522, 0, 0.2778]], "relaxed_in": "r²SCAN", "before_relaxation": {"source": "a calculated one from the Alexandria database", "space_group": "C2/m", "cell": {"a": 14.259, "b": 3.99, "c": 6.348, "beta": 106.81}, "sites": [["Hf", "2a", 0, 0, 0], ["Mn", "4i", 0.2754, 0, 0.3532], ["Pt", "4i", 0.0982, 0, 0.4547], ["Pt", "4i", 0.1824, 0, 0.9174], ["Pt", "4i", 0.3603, 0, 0.8089], ["Pt", "4i", 0.4538, 0, 0.2767]]}}, "run_times": {"relaxation_and_ground_state": ["The learned potential PET-OMat, first guess at the structure, which DFT may not use (11 atoms): 9 s on 4 vCPUs (AMD EPYC).", "Our DFT code, r²SCAN single point (11 atoms, 72 k-points, spin-polarised): 25 s on 4 vCPUs (Intel Xeon).", "Our DFT code, r²SCAN single point, 18 runs (spin-polarised): from 14 s (11 atoms, 336 k-points, light settings) to 1.9 min (22 atoms, 144 k-points, light settings) on 16 vCPUs (Intel Xeon), summing to 15 min.", "Our DFT code, r²SCAN relaxation, 2 runs (spin-polarised, 5 steps): 47 s (11 atoms, 240 k-points) and 77 s (22 atoms, 120 k-points) on 16 vCPUs (Intel Xeon).", "Our DFT code, r²SCAN single point with band energies (22 atoms, 300 k-points, bands at 180 k-points, spin-polarised): 3.5 min on 16 vCPUs (Intel Xeon).", "Our DFT code, r²SCAN single point with density of states (22 atoms, 54 k-points, 432-point k-mesh for the density of states, spin-polarised): 82 s on 16 vCPUs (Intel Xeon).", "Our DFT code, r²SCAN+SOC single point with density of states (22 atoms, 54 k-points, 432-point k-mesh for the density of states): 8.1 min on 16 vCPUs (Intel Xeon).", "Together these used 8.0 vCPU-hours."]}}